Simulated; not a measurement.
{"step": "CH2CHCH2* → CH2CCH2* + H*", "covered_by": "CH3*, 6 in the cell, or 5.2 a nm²", "face": "NiSi₂(111)", "about": "Part of a network of reactions for the thermal atomic layer deposition of NiSi2 on itself. The slab was cut from the crystal at rev-vdW-DF2's lattice (a = 5.437 Å), and is 10.9 Å thick, with its lowest 50% of atoms held and Si outermost. In rev-vdW-DF2 it had the lowest surface energy of 18 endings of 9 low-index faces that aren't polar, each in its smallest cell, at chemical potentials midway between those of the film's equilibria with its two neighbouring solids. In rev-vdW-DF2's tests of this slab with Cl, CO and an adatom, a finer k-mesh than the energies' moved an energy of adsorption by up to 0.02 eV (2.5%), a wider cell (where the site was the same) by 0.009 eV (1.1%), and more held layers by 0.01 eV (1.2%), where the percentages are of those energies' mean size.", "method": "Plane-wave PAW DFT in our DFT code. rev-vdW-DF2 made the structures and vibrations, from starts that learned potentials proposed, and r²SCAN+rVV10, optB88-vdW and RPBE are single points on those structures. optB88-vdW is close kin to rev-vdW-DF2, so their agreement shows little. RPBE has no dispersion, so it binds large fragments too weakly, to the slab and to each other. A star marks what is adsorbed. Energies are electronic, with no zero-point energy unless they say so. PET-MAD ran with D3 dispersion. The slab is Ni36Si72, with its lowest 54 atoms held, in a cell of 1.15 nm² by 27.5 Å, with a dipole correction. Its k-mesh is 2×2 shifted for structures and 3×3 shifted for energies, which are extrapolated from a Gaussian smearing of 0.2 eV. Each energy had a search for lower electronic states. rev-vdW-DF2's also tested for a magnet, and the other methods have spin only where it found one. In a bond or a structure the slab's atoms are marked (s) and the layer's (l), and z is from the slab's highest atom under the layer alone. Atoms count as bonded within 1.22 times the sum of their covalent radii plus 0.1 Å, and hollows of different stacking aren't told apart. Wavenumbers are with the slab held still, so by the reduced mass the stretch of a bond to one of its atoms is too low, by up to about half where that atom is much the lighter. The layer is held still too, so the stretch of a heavy atom's bond to one of its light atoms can be several times too low. The layer's copies are spectators, and whatever the equation names is added to them. Every structure has that same count, which stay whole on the slab but are arranged anew, and its energy is taken against the layer alone, as its own search arranged it, which needn't be the lowest way. What is added can squeeze the spectators into the rest of a small cell, which can cost more than on a wide face at this coverage. Only a metal atom that is added, bare or in a complex, may bond to spectators, and not if one of its ligands is their like. Any other bond to one counts as another species, and so as another step. Whether such a layer would form, or last at a process's temperature, isn't tested here. Each reactant and product is at its lowest found, in a cell of its own with the whole layer.", "the_layer_alone_in_rev-vdW-DF2": {"copies_by_their_bonds": {"C to 1 Si": 6}}, "search": "The learned potential PET-MAD began 18 scans and 40 guesses with the bonds half made, tried tops in 64 further arrangements of the spectators, and refined the lowest. DFT tried 1 of its lowest paths, and a lower one may exist. Moves between sites, of the spectators too, are taken to be faster than the step.", "known_errors": ["Against 15 barriers of small molecules on Ru, Rh, Ir and NiAl, derived from measurements (three are those of functionals that match molecular beams, one of them RPBE), the mean absolute error was 0.41 eV (46% of the mean size) in rev-vdW-DF2, 0.50 (55%) in r²SCAN+rVV10, 0.35 (39%) in optB88-vdW and 0.16 (18%) in RPBE. On average rev-vdW-DF2 put the 7 from the gas 0.56 eV (77%) too low, the 5 splittings on the surface 0.29 eV (31%) too low and the 3 recombinations 0.28 eV (22%) too high. In rev-vdW-DF2, 29 differences between them of over 0.2 eV (0.87 on average) were 58% off, and 86% had the right sign. So rev-vdW-DF2 missed our pass mark (0.2 eV and 25%, with differences under 50% off and 85% right in sign). RPBE met it. Trends between faces are barely tested. No measured case had a halogen, a precursor or a large ligand, or was on Mo or a silicide.", "That check is of clean faces. Among spectators only two values were checked, water's binding among O on Ru and CO's barrier to burning among O on Rh (with 0.44 of a layer, against the measured 0.5), and the mean absolute error was 0.18 eV (20% of the mean size) in rev-vdW-DF2, 0.33 (37%) in r²SCAN+rVV10, 0.18 (21%) in optB88-vdW and 0.27 (30%) in RPBE. These are too few for a pass.", "A lower arrangement may exist. A fragment that is no step's reactant has seldom had such a start.", "Of 161 random states and tops on covered faces, a search twice as long from another seed found one lower by over 0.1 eV for 29 (18%), by 1.12 eV at most, and only a higher one for 25. It found one for 1 of the 2 that had none.", "In 14 random cases with no spin in the narrower cells, VASP's r²SCAN+rVV10 gave the saddles' heights over their two ends within 0.008 eV of this program's on average (1.0% of their mean size), and 0.04 eV at worst."], "outcome": "The top is a saddle that was converged on DFT's forces, with a negative curvature along its mode. DFT relaxations from its two sides gave the structures before and after it. Those could stop at 0.05 eV/Å, so either may be a shelf and no true minimum.", "top_above_the_reactants_eV": {"covered": {"rev-vdW-DF2": 1.32, "r²SCAN+rVV10": 1.17, "optB88-vdW": 1.49, "RPBE": 1.55, "range": "0.38 eV, 27% of their mean size (0.32 eV without RPBE)"}, "clean": {"rev-vdW-DF2": 1.29, "r²SCAN+rVV10": 1.21, "optB88-vdW": 1.4, "RPBE": 1.42}}, "top_above_the_products_eV": {"covered": {"rev-vdW-DF2": 1.03, "r²SCAN+rVV10": 1.09, "optB88-vdW": 1.08, "RPBE": 1.02, "range": "0.07 eV, 7% of their mean size (0.06 eV without RPBE)"}, "clean": {"rev-vdW-DF2": 1.1, "r²SCAN+rVV10": 1.16, "optB88-vdW": 1.17, "RPBE": 1.13}}, "reaction_energy_eV": {"covered": {"rev-vdW-DF2": 0.29, "r²SCAN+rVV10": 0.08, "optB88-vdW": 0.41, "RPBE": 0.53, "range": "0.45 eV, 137% of their mean size (0.33 eV without RPBE)", "signs": "agree"}, "clean": {"rev-vdW-DF2": 0.18, "r²SCAN+rVV10": 0.05, "optB88-vdW": 0.23, "RPBE": 0.29}}, "rise_of_the_top_from_the_clean_face_eV": {"rev-vdW-DF2": 0.48, "r²SCAN+rVV10": 0.45, "optB88-vdW": 0.48, "RPBE": 0.74, "range": "0.29 eV, 54% of their mean size (0.03 eV without RPBE)", "signs": "agree"}, "rates": {"about": "By transition-state theory, at kT/h over the highest in free energy of the top and the two sides, with no tunnelling, diffusion or count of equivalent paths. Where two fragments meet, a constant is per site, and is to be multiplied by both coverages. The adsorbate's atoms vibrate harmonically on a rigid slab, with imaginary modes and those under 50 cm⁻¹ raised to that, which understates the entropy of what is loosely bound. They leave out the layer's own vibrations and the entropy of its arrangements.", "°C": [200, 300, 400], "forward": {"rev-vdW-DF2_zero_point_change_to_the_top_eV": -0.17, "rev-vdW-DF2_prefactor_over_the_top_at_300_°C_per_s": "6.8e+11", "log10_rate_constant_per_s": {"rev-vdW-DF2": [-0.4, 1.8, 3.3], "r²SCAN+rVV10": [1.2, 3.1, 4.4], "optB88-vdW": [-2.2, 0.3, 2.0], "RPBE": [-2.9, -0.3, 1.5], "range": [4.1, 3.4, 2.9], "range_without_RPBE": [3.4, 2.8, 2.4]}}, "backward": {"rev-vdW-DF2_zero_point_change_to_the_top_eV": -0.05, "rev-vdW-DF2_prefactor_over_the_top_at_300_°C_per_s": "1.1e+13", "log10_rate_constant_per_s": {"rev-vdW-DF2": [2.6, 4.5, 5.8], "r²SCAN+rVV10": [1.9, 3.9, 5.3], "optB88-vdW": [2.0, 4.0, 5.4], "RPBE": [2.7, 4.5, 5.8], "range": [0.8, 0.6, 0.5], "range_without_RPBE": [0.7, 0.6, 0.5]}}}, "in_rev-vdW-DF2": {"apart": {"CH2CHCH2*": "C to 1 Si", "CH2CCH2*": "C to 1 Si (×2); C to 1 Ni and 1 Si", "H*": "H to 1 Si"}, "along_the_path": {"before": {"eV_against_the_top_on_the_structures_mesh": -1.02, "parting_C4–H5_Å": 1.1, "bonded": "C to 1 Si (×2); C to 1 Ni"}, "top": {"eV_against_the_top_on_the_structures_mesh": 0.0, "parting_C4–H5_Å": 1.73, "bonded": "C to 1 Si (×2); C to 1 Ni; H to 1 Si"}, "after": {"eV_against_the_top_on_the_structures_mesh": -0.28, "parting_C4–H5_Å": 2.68, "bonded": "C to 1 Si (×2); C to 1 Ni; H to 1 Si"}}, "at_the_top": {"bonds_to_the_slab_Å": {"C1–Si(s)": [1.96], "C4–Ni(s)": [1.97], "H5–Si(s)": [1.59], "C6–Si(s)": [1.97]}, "own_bonds_Å": {"C1–H2": 1.1, "C1–H3": 1.1, "C1–C4": 1.49, "C4–C6": 1.49, "C6–H7": 1.1, "C6–H8": 1.1}, "bader_charge_e": -1.68, "bader_charges_e": {"C1": -0.56, "H2": 0.05, "H3": 0.01, "C4": -0.24, "H5": -0.45, "C6": -0.56, "H7": 0.01, "H8": 0.05}, "work_function_eV": {"the_layer_alone": 4.17, "with_it": 3.75}, "wavenumbers_cm-1": "897i 164 176 215 390 426 458 582 634 660 703 894 941 1017 1031 1115 1184 1367 1379 1663 2936 2937 3018 3019", "to_the_nearest_spectators_Å": ["H8–H(l) 2.11", "H2–H(l) 2.20", "H7–H(l) 2.41"], "structure_Å": "C1 0.00 0.00 1.65; H2 -0.71 0.80 1.88; H3 0.08 -0.67 2.51; C4 1.29 0.51 1.12; H5 1.29 2.20 1.52; C6 2.58 0.00 1.65; H7 2.50 -0.67 2.52; H8 3.30 0.80 1.88; Si(s) -0.68 -0.69 -0.06; Ni(s) 1.29 0.50 -0.84; Si(s) 1.29 2.70 0.01; Si(s) 3.27 -0.69 -0.06; H(l) 4.14 2.69 2.29; H(l) -1.53 2.80 2.29; H(l) 1.34 -2.74 2.15"}}, "run_times": ["a search for a fragment's layers with the learned potential PET-MAD (180 atoms): 7,710 s on 16 vCPUs (AMD EPYC).", "anneals by molecular dynamics, and relaxations with a learned potential, and not DFT (132 atoms): 97 s on one shared H100.", "relaxations with a learned potential, and not DFT (132 atoms): 1 s on one shared H100.", "rev-vdW-DF2 relaxation of a slab in our DFT code, 3 runs (132 atoms): 87 to 113 s each on 16 vCPUs (AMD EPYC).", "rev-vdW-DF2 single point on a slab in our DFT code, with a search for lower electronic states, 3 runs (132 to 140 atoms): 97 to 458 s each on 16 vCPUs (AMD EPYC, Intel Xeon).", "a search for a fragment's poses with the learned potential PET-MAD (116 atoms): 493 s on 16 vCPUs (AMD EPYC).", "a search for a step's saddles with the learned potential PET-MAD, 2 runs (116 to 140 atoms): 822 to 1,878 s each on 16 vCPUs (Intel Xeon).", "a search for a fragment's poses among spectators with the learned potential PET-MAD (140 atoms): 458 s on 16 vCPUs (AMD EPYC).", "rev-vdW-DF2 search for a saddle and its ends in our DFT code, with the learned potential PET-MAD choosing the steps (140 atoms): 720 s on 16 vCPUs (Intel Xeon).", "r²SCAN+rVV10 single point on a slab in our DFT code, with a search for lower electronic states, 2 runs (132 to 140 atoms): 200 to 227 s each on 16 vCPUs (AMD EPYC).", "optB88-vdW single point on a slab in our DFT code, with a search for lower electronic states, 2 runs (132 to 140 atoms): 85 to 117 s each on 16 vCPUs (AMD EPYC, Intel Xeon).", "RPBE single point on a slab in our DFT code, with a search for lower electronic states, 2 runs (132 to 140 atoms): 35 to 65 s each on 16 vCPUs (AMD EPYC).", "rev-vdW-DF2 force constants of an adsorbate by finite differences in our DFT code, 2 runs (140 atoms): 441 to 871 s each on 16 vCPUs (AMD EPYC, Intel Xeon)."]}